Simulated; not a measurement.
{"material": "P2₁/c La₂Si₂O₇(011), distorted by relaxation, on Fm-3m Pd(110)", "what": "A dielectric film's permittivity, and the inverse capacitance of its ideal interface, calculated in r²SCAN+rVV10", "check_against_measurements": "The interface capacitance from this method failed its check against measurements, so it is only an ideal, abrupt interface's and shouldn't be taken for a real device's. On six measured capacitors it did worse than guessing, being about 60 m²/F too low for two of amorphous Al₂O₃, for which sapphire stood in, and from 7 too low to 9 too high for the others. The permittivities were far better than guessing, but also missed the bars that were set beforehand: the static one through a few crystals with soft modes, and the electronic one narrowly.", "cell": {"method": "Both lattices are from r²SCAN+rVV10 in VASP, and the electrode is strained to fit the film. This is the pair's smallest fit, whose faces needn't be those that would grow. The learned potential PET-MAD, with D3's dispersion, relaxed 32 placings and chose the endings and how the two lie. r²SCAN+rVV10 in our DFT code then relaxed the stack to 0.01 eV/Å, within any symmetry that it nearly had, and with the electrode's last 3 Å held where that potential left it. The DFT runs have no spin. It wasn't searched for unstable modes, and nothing tests whether the two would react.", "film": {"bulk_lattice_lengths_A": [5.424, 8.746, 14.177], "atoms": 132, "thickness_between_outer_atoms_A": 20.9, "plane_at_the_interface_before_relaxing": "2 La"}, "electrode": {"bulk_lattice_lengths_A": [3.897, 3.897, 3.897], "atoms": 56, "thickness_between_outer_atoms_A": 8.4, "plane_at_the_interface_before_relaxing": "8 Pd", "strain_in_the_plane": "+1.3% and −1.6%"}, "shortest_distance_across": "2.15 Å, from the electrode's Pd to the film's O"}, "warnings": ["Some of these results are doubtful; see the notes after them."], "definitions": "The permittivity is along the film's normal. For a film of thickness t, 1/C per area is t/(ε ε₀) plus this one interface's inverse capacitance, and a capacitor's other interface adds its own. t counts from where the film would begin if all its atoms had the density of its middle, and each Å by which that plane is moved into the film adds 11.29/ε m²/F. A negative value only means that the film acts thinner than t. The added oxide thickness is the same quantity in Å of SiO₂. The electrode's imperfect screening is included. A small part of that, the Fermi level's rise within its bands, was worked out from its levels outside the program. Here t counts from 0.93 Å above the electrode's highest atom. Our DFT code's own output counts t from the input's dielectric_boundary, midway between the two sides, and lacks that small part, so it prints another value.", "with_relaxed_ions": {"method": "r²SCAN+rVV10, on 5×2 k-points with 0.15 eV of Gaussian smearing. A charged sheet over the film draws in 3×10¹² electrons per cm², and the values come from a straight line through the potential's change in the film. The ions relax in its field, at 0 K, with the film free along its normal and in shear but clamped in its plane. In a first attempt the gate moved an atom by 0.47 Å, so the stack was relaxed more tightly beforehand. That moved atoms up to 0.02 Å from the structure below, and for these values t counts from 0.93 Å above the highest atom under the film.", "program": "Our DFT code (PAW, 500 eV)", "known_error": "The permittivity was a median of 4% from measurements at room temperature, on 39 crystals, but four of the five measured above 30 came out 18 to 110% too high. The inverse capacitance failed its check, and in trials on about 40 stacks a thicker film, a tighter relaxation or an electrode's finer k-mesh moved it by up to 0.8 m²/F, but for one that then fell into another structure.", "warnings": ["Some of these results are doubtful; see the notes after them."], "why_null": "The gate moved an atom by 0.47 Å, which is no longer a linear response.", "errors_from_the_lines_bend_and_any_leak_alone": {"permittivity": 0.8, "inverse_capacitance_m2_per_F": 0.9}, "static_permittivity": null, "inverse_interface_capacitance_m2_per_F": null, "added_oxide_thickness_A": null, "notes_on_the_results": {"warnings": ["The gate stack's results may be inaccurate because the permittivity varies by 7.4% near the middle of the film. Use a thicker film of one material."]}}, "with_frozen_ions": {"method": "r²SCAN+rVV10, on 5×2 k-points with 0.15 eV of Gaussian smearing. A charged sheet over the film draws in 3×10¹² electrons per cm², and the values come from a straight line through the potential's change in the film. The ions are frozen.", "program": "Our DFT code (PAW, 500 eV)", "known_error": "The permittivity was 5% too high on average, against 36 measured crystals. This inverse capacitance wasn't compared with measurements. A k-mesh twice as fine moved it by up to 0.3 m²/F on ten electrodes. VASP repeated it within 0.5 on five of the six stacks that had a value in both codes.", "warnings": ["Some of these results are doubtful; see the notes after them."], "why_null": "The inverse capacitance's own estimated error is 1.3 m²/F.", "errors_from_the_lines_bend_and_any_leak_alone": {"permittivity": 0.1, "inverse_capacitance_m2_per_F": 1.0}, "electronic_permittivity": 3.26, "inverse_interface_capacitance_m2_per_F": null, "added_oxide_thickness_A": null, "notes_on_the_results": {"warnings": ["The gate stack's results may be inaccurate because the permittivity varies by 3.4% near the middle of the film. Use a thicker film of one material."]}}, "bulk_crystal": {"method": "The dielectric response of the film's bulk crystal in r²SCAN+rVV10, along the film's normal, at 0 K and in a fixed cell", "program": "our DFT code", "known_error": "Against measurements, the electronic value was 5% too high on average (41 crystals). The static one was a median of 5% off (43), but up to 60% too high where a mode is soft, and over three times too high in rutile.", "warnings": ["Some of these results are doubtful; see the notes after them."], "pressure_at_this_lattice_GPa": -0.1, "static_permittivity": 11.3, "electronic_permittivity": 3.26, "notes_on_the_results": {"warnings": ["The static dielectric tensor may be off by 0.1% because a polar mode is soft. Rerun with .accuracy('high') and without any SCF tolerance, then compare the two tensors."]}}, "structure": {"about": "As relaxed above. The first 132 atoms are the film's.", "cell_in_the_plane_A": [[5.424, 0.0], [-0.094, 15.782]], "symbols": "La La O O O O O La O Si O O Si O Si Si O O O La O O O O La O O O Si Si O Si O O Si O La O O O O O La La La La O O O O O La O Si O O Si O Si Si O O O La O O O O La O O O Si Si O Si O O Si O La O O O O O La La La La O O O O O La O Si O O Si O Si Si O O O La O O O O La O O O Si Si O Si O O Si O La O O O O O La La Pd Pd Pd Pd Pd Pd Pd Pd Pd Pd Pd Pd Pd Pd Pd Pd Pd Pd Pd Pd Pd Pd Pd Pd Pd Pd Pd Pd Pd Pd Pd Pd Pd Pd Pd Pd Pd Pd Pd Pd Pd Pd Pd Pd Pd Pd Pd Pd Pd Pd Pd Pd Pd Pd Pd Pd", "positions_A": "4.34 8.75 36.85; 4.39 2.71 36.68; 2.77 10.40 36.68; 0.11 10.70 36.46; 1.38 2.46 36.62; 4.13 0.69 36.06; 0.72 7.52 36.33; 4.06 12.58 35.66; 2.98 4.27 35.57; 1.53 10.61 35.64; 3.20 7.51 35.33; 0.20 4.38 35.47; 1.56 3.51 35.39; 5.40 14.44 34.97; 1.62 7.75 35.00; 4.16 15.48 34.79; 1.87 11.97 34.87; 2.90 14.47 34.65; 1.42 9.34 34.61; 4.29 5.67 34.01; 1.56 2.84 33.88; 1.13 6.85 33.75; 4.67 12.09 33.60; 4.38 0.63 33.45; 1.38 13.52 33.07; 4.05 9.80 32.48; 2.80 4.72 32.38; 3.96 7.15 32.13; 1.60 3.62 32.45; 4.23 11.40 32.21; 0.23 4.48 32.15; 4.27 0.14 31.91; -0.03 14.86 31.55; 2.89 12.07 31.59; 4.11 8.59 31.42; 2.81 15.12 31.54; 1.48 6.67 31.40; 0.02 11.74 31.19; 1.94 2.64 31.23; 4.53 1.36 30.91; 5.46 8.57 30.51; 2.84 8.66 30.37; 4.13 3.66 30.28; 1.43 0.73 30.10; 4.13 13.49 29.83; 1.43 10.58 29.59; 2.73 5.57 29.45; 0.15 5.70 29.30; 1.07 12.89 28.97; 3.66 11.52 28.76; 0.15 2.50 28.72; 4.10 7.56 28.45; 2.66 14.96 28.39; 1.49 5.65 28.37; 2.74 2.25 28.43; 0.06 15.15 28.31; 1.31 14.13 27.98; 5.38 9.75 27.75; 1.38 2.80 27.72; 4.02 10.60 27.49; 1.72 7.03 27.57; 2.78 9.54 27.42; 1.49 4.38 27.35; 4.18 0.83 26.92; 1.33 13.65 26.43; 1.04 1.92 26.41; 4.54 7.48 26.22; 4.14 11.48 26.12; 1.37 8.57 25.70; 4.08 5.06 25.24; 2.79 -0.18 25.17; 3.83 2.39 25.11; 1.45 14.56 25.08; 4.19 6.64 24.89; 0.09 15.43 24.86; 4.15 11.02 24.56; 5.40 10.00 24.23; 2.81 7.19 24.21; 4.06 3.75 24.28; 2.80 10.22 24.13; 1.47 1.82 24.18; 5.43 6.97 23.89; 1.77 13.65 23.79; 4.40 12.27 23.57; 5.41 3.66 23.35; 2.82 3.80 23.20; 4.05 14.59 23.03; 1.32 11.67 22.68; 4.16 8.68 22.43; 1.42 5.72 22.39; 2.73 0.71 22.26; 0.10 0.77 22.13; 0.92 7.89 21.40; 3.60 6.66 21.58; -0.05 13.43 21.33; 4.08 2.71 21.27; 2.65 9.91 20.94; 1.45 0.78 21.23; 2.45 13.02 20.92; 0.10 10.27 20.91; 1.27 9.18 20.50; 5.32 4.89 20.57; 1.15 13.78 20.29; 3.96 5.75 20.31; 1.57 2.24 20.57; 2.75 4.67 20.34; 1.43 15.38 20.14; 4.07 11.76 19.52; 1.19 8.79 18.88; 0.63 13.23 18.87; 4.36 2.64 18.92; 4.00 6.63 18.93; 1.30 3.73 18.70; 4.37 0.32 17.71; 2.48 10.94 18.00; 3.36 13.51 18.02; 1.26 9.93 17.69; 3.89 1.92 17.57; 5.38 10.86 17.57; 4.10 5.91 17.44; 0.09 5.19 17.37; 2.29 1.94 17.35; 3.81 14.68 17.06; 2.75 5.07 17.26; 1.39 12.69 16.78; 4.77 2.45 16.32; 1.55 9.21 16.25; 4.15 7.08 16.29; 5.10 14.31 16.13; 2.51 14.89 16.09; 1.42 6.93 16.42; 0.92 0.74 15.92; 4.73 2.52 6.00; 0.68 0.55 7.26; 4.73 2.52 8.68; 0.67 0.54 10.04; 4.73 2.54 11.46; 0.72 0.60 12.79; 4.68 2.65 14.17; 4.66 14.36 6.00; 0.61 12.39 7.26; 4.66 14.36 8.68; 0.61 12.36 10.07; 4.67 14.32 11.45; 0.66 12.25 12.90; 4.80 14.29 14.00; 4.69 10.41 6.00; 0.63 8.44 7.26; 4.69 10.41 8.68; 0.62 8.47 10.04; 4.70 10.40 11.45; 0.59 8.49 12.85; 4.67 10.38 14.30; 4.71 6.47 6.00; 0.65 4.49 7.26; 4.71 6.47 8.68; 0.64 4.51 10.04; 4.70 6.53 11.48; 0.59 4.55 12.78; 4.59 6.54 14.20; 2.02 2.52 6.00; 3.39 0.55 7.26; 2.02 2.52 8.68; 3.39 0.53 10.06; 2.02 2.54 11.36; 3.43 0.61 12.82; 2.00 2.65 14.03; 1.95 14.36 6.00; 3.32 12.39 7.26; 1.95 14.36 8.68; 3.32 12.36 10.08; 1.96 14.30 11.44; 3.35 12.22 12.91; 2.12 14.34 14.01; 1.98 10.41 6.00; 3.34 8.44 7.26; 1.98 10.41 8.68; 3.35 8.47 10.04; 1.98 10.39 11.48; 3.32 8.50 12.84; 1.95 10.31 14.42; 2.00 6.47 6.00; 3.37 4.49 7.26; 2.00 6.47 8.68; 3.38 4.51 10.03; 1.98 6.52 11.32; 3.34 4.55 12.74; 1.94 6.46 13.93"}, "notes_on_the_results": {"warnings": ["In the film's middle, bonds have changed by 0.04 Å rms and the spacing by +0.1%. So it is no longer quite the named crystal."]}, "run_times": ["structure search with the learned potential PET-MAD and D3 (188 atoms): 683 s on 16 vCPUs (AMD EPYC).", "r²SCAN+rVV10 relaxation of the stack in our DFT code (188 atoms): 1,118 s on 32 vCPUs (AMD EPYC).", "r²SCAN+rVV10 gating of the stack with frozen ions in our DFT code (188 atoms): 961 s on 32 vCPUs (AMD EPYC).", "r²SCAN+rVV10 gating of the stack with relaxed ions in our DFT code, 2 runs (188 atoms): 5,450 to 5,464 s each on 60 vCPUs (Intel Xeon).", "r²SCAN+rVV10 dielectric response of the bulk crystal in our DFT code (44 atoms): 197 s on 32 vCPUs (AMD EPYC)."]}